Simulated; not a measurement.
{"formula": "HfPd9Al2", "space_group": "P4/mmm", "property": "optical response and colour of a metal", "method": {"name": "r²SCAN", "program": "dft", "known_error": "In our tests on 21 metals, its reflectance near 633 nm missed the measured one by 4 percentage points in the median, but by 19 to 28 in copper, TiN and AuAl₂, and in an earlier test by 38 in VN."}, "notes": ["The spectrum is that of independent particles, without local fields or spin–orbit coupling. The free electrons' damping isn't calculated, but taken as 0.1 eV. The transitions between bands are smeared by 0.1 eV, and their lifetimes, which would smooth peaks and dips, are left out.", "A reflectance is a flat surface's at normal incidence, and the colour is that of its mirror reflection in daylight. They and ε are means over polarisations. The film is free-standing and has that mean ε, and the sunlight is AM1.5G. The sphere is far smaller than the wavelength, and a value for a range is a mean over photon energy.", "The lowest plasmon is taken as the first energy at which ε₁ rises through zero with an ε₂ under 2, or under 5 if that zero is sharp."], "values": {"unscreened_plasma_energy_of_free_electrons_eV": 3.81, "least_unscreened_plasma_energy_over_polarisations_eV": 3.16, "polarisation_of_plasmon_and_onset": "across c", "lowest_plasmon_eV": null, "interband_onset_eV": null, "reflectance_percent": {"450 nm": 64, "550 nm": 60, "633 nm": 57, "650 nm": 57}, "permittivity_at_633_nm": {"ε1": 7.1, "ε2": 30}, "interband_ε2": {"0.5 eV": 56, "0.75 eV": 45, "1 eV": 24, "1.25 eV": 21, "1.5 eV": 26, "2 eV": 30, "3 eV": 13, "5 eV": 7.0}, "colour_CIELAB": {"L*": 82, "a*": -3, "b*": -3, "C*": 4}, "sunlight_absorbed_by_an_opaque_piece_percent": 41, "daylight_through_a_10_nm_film_percent": 13, "width_of_hyperbolic_range_eV": 0.0, "absorption_of_a_small_sphere_in_water_um2_per_um3": {"400 to 700 nm": 12, "700 to 1350 nm": 4.6}, "mean_interband_ε2_from_800_to_2500_nm": 33}, "structure": {"cell": {"a": 3.935, "c": 11.591}, "sites": [["Hf", "1a", 0, 0, 0], ["Pd", "1c", 0.5, 0.5, 0], ["Pd", "2e", 0, 0.5, 0.5], ["Pd", "2h", 0.5, 0.5, 0.3355], ["Pd", "4i", 0, 0.5, 0.1722], ["Al", "2g", 0, 0, 0.3411]], "relaxed_in": "r²SCAN", "starting_structure": "a calculated one from the Alexandria database"}, "ground_state": {"method": "r²SCAN", "program": "dft", "energy_above_hull_meV_per_atom": 23, "magnetic_order": "none"}, "notes_on_the_results": {"notes": ["The free electrons' plasma energy is 3.81 eV (4.1 across c and 3.2 along c). The plasmon is given for light polarised across c, where the crystal conducts best. That polarisation's ε₁ first rises through zero at 0.97 eV, but with an ε₂ of 22 that is too damped to count as a plasmon. That polarisation has no plasmon up to 24 eV.", "Up to 8 eV, the mean ε₂ of the transitions between bands has local peaks of 58 at 0.6 eV and 32 at 2.3 eV. For light polarised across c, the ε₂ of the transitions between bands is already over 1 at 0.3 eV, the lowest energy that is looked at, so no onset is given.", "At 633 nm, depending on the polarisation, it reflects 56% across c and 59% along c, a contrast of 3 points.", "The absorption of a small sphere of it in water has no strong, clear peak between 0.5 and 5 eV, but rises to 76 μm² per μm³ by 5 eV. The sphere's plasmon needs ε₁ near −3.5 and a small ε₂.", "From 0.37 eV to 0.73 eV, ε₁ is negative for one polarisation and positive for another, and that is the widest of several such stretches. But to count as hyperbolic it has to be larger in size than ε₂ in both, and no such range is 0.05 eV wide. Within that stretch it comes nearest at 0.57 eV, where ε is −24 + 62i across c and 28 + 72i along c."]}, "run_times": {"this_property": ["r²SCAN single point with independent-particle optics (12 atoms, 324 k-points, 162-point k-mesh for the optics, 203 bands, k·p interpolation between the k-points): 3.7 min on 4 vCPUs (AMD EPYC)."]}}